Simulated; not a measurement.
{"formula": "Ba6In2O", "space_group": "Fm-3m", "property": "optical response and colour of a metal", "method": {"name": "r²SCAN", "program": "dft", "known_error": "In our tests on 21 metals, its reflectance near 633 nm missed the measured one by 4 percentage points in the median, but by 19 to 28 in copper, TiN and AuAl₂, and in an earlier test by 38 in VN."}, "notes": ["The spectrum is that of independent particles, without local fields or spin–orbit coupling. The free electrons' damping isn't calculated, but taken as 0.1 eV. The transitions between bands are smeared by 0.1 eV, and their lifetimes, which would smooth peaks and dips, are left out.", "A reflectance is a flat surface's at normal incidence, and the colour is that of its mirror reflection in daylight. They and ε are means over polarisations. The film is free-standing and has that mean ε, and the sunlight is AM1.5G. The sphere is far smaller than the wavelength, and a value for a range is a mean over photon energy. The dip is the lowest clear local minimum from 390 to 750 nm, and its place is only rough.", "These are the figures of the magnetic order that is given, and can change much with that order. The plasma energy and colour can be far off if the moments are false.", "The lowest plasmon is taken as the first energy at which ε₁ rises through zero with an ε₂ under 2, or under 5 if that zero is sharp. The strongest peak of energy loss can lie far higher.", "The remaining notes are on the crystal's structure and ground state.", "r²SCAN can give a metal moments that are too large, or that the real one lacks, and can choose the wrong order."], "caution": "The crystal's structure or ground state is in some doubt; see the notes after the results.", "structure": {"cell": {"a": 11.235}, "sites": [["Ba", "24e", 0.24, 0, 0], ["In", "8c", 0.25, 0.25, 0.25], ["O", "4a", 0, 0, 0]], "relaxed_in": "r²SCAN", "starting_structure": "a calculated one from the Alexandria database"}, "values": {"unscreened_plasma_energy_of_free_electrons_eV": 2.07, "lowest_plasmon_eV": 7.13, "interband_onset_eV": null, "reflectance_percent": {"450 nm": 28, "550 nm": 43, "633 nm": 46, "650 nm": 46}, "permittivity_at_633_nm": {"ε1": -1.3, "ε2": 11}, "dip_in_reflectance": {"wavelength_nm": 450, "reflectance_percent": 28}, "interband_ε2": {"0.5 eV": 27, "0.75 eV": 23, "1 eV": 19, "1.25 eV": 17, "1.5 eV": 15, "2 eV": 10, "3 eV": 7.2, "5 eV": 3.9}, "plasmonic_quality_−ε1/ε2_at_633_nm": 0.13, "colour_CIELAB": {"L*": 72, "a*": -4, "b*": 16, "C*": 16}, "sunlight_absorbed_by_an_opaque_piece_percent": 54, "daylight_through_a_10_nm_film_percent": 45, "absorption_of_a_small_sphere_in_water_um2_per_um3": {"400 to 700 nm": 28, "700 to 1350 nm": 9.0}, "mean_interband_ε2_from_800_to_2500_nm": 20}, "ground_state": {"method": "r²SCAN", "program": "dft", "energy_above_hull_meV_per_atom": 57, "magnetic_order": "ferromagnetic", "kind_of_order_is_decided_in_this_method": false}, "notes_on_the_results": {"notes": ["The mean ε₁ first rises through zero at 0.61 eV, but with an ε₂ of 27 that is too damped to count as a plasmon. The lowest zero that is sharp, or has little loss, is the plasmon at 7.13 eV.", "Up to 8 eV, the mean ε₂ of the transitions between bands has a local peak of 7.5 at 3.8 eV. It is already over 1 at 0.3 eV, the lowest energy that is looked at, so no onset is given. A clear window, in which it stays under 1 just above the plasmon, is looked for only where the plasmon lies under 5 eV.", "Between 0.5 and 5 eV, a small sphere of it in water absorbs with its most prominent peak at 2.56 eV, where its cross-section for each volume is 39 μm² per μm³ and ε is −0.72 + 5.6i. By 5 eV that cross-section has risen further, to 108. The sphere's plasmon needs ε₁ near −3.5 and a small ε₂.", "The remaining notes are on the crystal's structure and ground state.", "Another structure of this formula, one from Alexandria in space group P2_1/c, lies 32 meV per atom below the crystal.", "The magnetic order is undecided, since no order with opposed spins was tried."]}, "run_times": {"this_property": ["r²SCAN single point with independent-particle optics (9 atoms, 7×7×7 k-mesh, 170 bands, k·p interpolation between the k-points, spin-polarised): 1.7 min on 4 vCPUs (AMD EPYC)."]}}